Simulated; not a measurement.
{"formula": "Ba2OsOF6", "space_group": "Cc", "property": "relaxed structure and formation energy", "method": {"name": "r²SCAN", "program": "dft", "known_error": "On oxides and halides in our tests, it missed measured formation enthalpies by 0.07 eV per atom and volumes by 1% on average. Its competing phases and elements may have used any of our builds. Put on one zero, their energies agreed within 0.13 meV per atom in nine of ten, but about one magnetic run in fifty ended in another state."}, "notes": ["A learned potential took the relaxation's first steps, and DFT finished it. No distortion of lower symmetry was looked for, except any that an order of spins or orbitals brings, so the crystal may be unstable against one.", "The hull is built from a list of measured and predicted phases of these elements, in the same method. Most of those were relaxed by a learned potential and then loosely by DFT, which in a few left the potential's cell as it was.", "In our tests the cohesive energies of 22 transition metals missed by 0.4 eV per atom on average, and a compound carries its elements' errors in proportion.", "A label such as Ba1 counts that element's sites, in the structure's order.", "The formation energy is relative to bcc Ba, hcp Os, O₂ molecules and F₂ molecules.", "Our list of phases has no other structure of this formula, so none was compared.", "The calculation leaves out spin–orbit coupling, which is strong on Os, and can change or remove the moments, and with them the order and any gap.", "r²SCAN can choose the wrong magnetic order, or give one to a crystal that really has none."], "caution": "Some of these results are doubtful; see the notes after them.", "values": {"formation_energy_eV_per_atom": -3.171, "energy_above_hull_meV_per_atom": 0, "cohesive_energy_eV_per_atom": 5.2, "band_gap_eV": 1.07, "gap_is_direct": true, "least_direct_gap_eV": 1.07, "density_g_per_cm3": 6.3, "volume_Å3_per_atom": 15.68, "magnetic_order": "antiferromagnetic", "kind_of_order_is_decided_in_this_method": true, "net_moment_μB_per_formula_unit": 0.0, "dimensions_of_bonding": 3, "is_polar": true, "nearest_neighbours_Å": {"Os–O": 1.85, "Os–F": 2.0, "Ba–F": 2.61}, "neighbours": {"Ba1": "10 F at 2.68 to 2.97 Å", "Ba2": "9 F at 2.61 to 2.98 Å and 1 O at 3.12 Å [1 more O at 3.33 Å]", "Os": "2 O at 1.85 Å and 4 F at 2.00 to 2.03 Å [OsO₂F₄ octahedron]", "O": "2 Os at 1.85 Å (155° apart) and 1 Ba at 3.12 Å", "F1 and F5": "4 Ba at 2.61 to 2.82 Å", "F2, F3 and F4": "1 Os at 2.01 to 2.03 Å and 3 Ba at 2.71 to 2.98 Å", "F6": "1 Os at 2.00 Å and 2 Ba at 2.77 and 2.80 Å"}, "shortest_distances_of_other_pairs_Å": {"Os–Os": 3.62, "Ba–Os": 3.72, "Ba–Ba": 3.89}, "lowest_mixture_of_other_formulas": [{"formula": "BaF2", "space_group": "Fm-3m", "share_of_atoms": 0.45, "formation_energy_eV_per_atom": -4.183, "structure_is_from": "the Materials Project"}, {"formula": "BaOsF6", "space_group": "R-3", "share_of_atoms": 0.4, "formation_energy_eV_per_atom": -2.827, "structure_is_from": "OQMD"}, {"formula": "OsO2", "space_group": "P4_2/mnm", "share_of_atoms": 0.15, "formation_energy_eV_per_atom": -1.048, "structure_is_from": "the Materials Project"}], "energy_above_that_mixture_meV_per_atom": 0}, "structure": {"cell": {"a": 11.538, "b": 9.294, "c": 7.234, "beta": 126.07}, "sites": [["Ba", "4a", 0, 0.1198, 0], ["Ba", "4a", 0.2024, 0.3309, 0.6558], ["Os", "4a", 0.3738, 0.0025, 0.5378], ["O", "4a", 0.3714, 0.0422, 0.7862], ["F", "4a", -0.0002, 0.1519, 0.3681], ["F", "4a", 0.0669, 0.4061, 0.1855], ["F", "4a", 0.1782, 0.0908, 0.8731], ["F", "4a", 0.2761, 0.1925, 0.3877], ["F", "4a", 0.3186, 0.4607, 0.0502], ["F", "4a", 0.4746, 0.1811, 0.1931]], "relaxed_in": "r²SCAN", "before_relaxation": {"source": "a guess, made by putting other elements into another crystal's structure, and relaxing or resizing it with learned potentials", "space_group": "Cc", "cell": {"a": 11.532, "b": 9.355, "c": 7.197, "beta": 125.96}, "sites": [["Ba", "4a", 0, 0.1191, 0], ["Ba", "4a", 0.2031, 0.3304, 0.6576], ["Os", "4a", 0.3735, 0.0025, 0.5341], ["O", "4a", 0.3719, 0.036, 0.7831], ["F", "4a", 0.0012, 0.1534, 0.3664], ["F", "4a", 0.0678, 0.4059, 0.1855], ["F", "4a", 0.1771, 0.0913, 0.8685], ["F", "4a", 0.2773, 0.194, 0.3883], ["F", "4a", 0.3193, 0.4623, 0.0508], ["F", "4a", 0.4731, 0.1835, 0.1849]]}}, "notes_on_the_results": {"notes": ["Through its 10 F, Ba1 shares faces with 5 Ba, edges with 2 Ba and 2 Os, and corners with 4 Ba and 2 Os. Through its 1 O and 9 F, Ba2 shares faces with 3 Ba, edges with 4 Ba and 3 Os, and corners with 4 Ba and 1 Os. Through its 2 O and 4 F, Os shares edges with 5 Ba, and corners with 3 Ba and 2 Os (Os–O–Os 155°).", "The relaxed crystal is itself among the listed phases, one built by analogy with a form of Ba₂TiOF₆.", "The band gap is direct, at the zone-boundary point k = (0, 0, 0.5). Here k is in the reciprocal axes of the conventional cell.", "Its bands and formation energy have no values with spin–orbit coupling, since the further runs for that didn't find the crystal's gap again, even without the coupling. In r²SCAN their gaps are 0.30 eV with it and 0.95 eV without it, on their own k-mesh.", "Without a U, the gap in r²SCAN of a compound with moments on an open d shell can be several times too narrow.", "By the formula's charges, its Os has four 5d electrons, and in an octahedron spin–orbit coupling usually leaves such an ion with no moment (J = 0). So the real crystal may well have no moments on Os, and no order of them. In our tests K₂OsBr₆ and Ba₂YIrO₆ kept their moments even with the coupling, though both are really non-magnetic (Warzanowski et al., doi:10.1103/PhysRevB.108.125120, 2023; and Hammerath et al., arXiv:1707.06027, 2017)."]}, "run_times": {"relaxation_and_ground_state": ["The learned potential PET-MAD, first guess at the structure, which DFT may not use (20 atoms): 16 s on 4 vCPUs (AMD EPYC).", "r²SCAN single point, 6 runs (20 atoms): from 36 s (60 k-points, light settings) to 52 s (32 k-points, spin-polarised) on 4 vCPUs (Intel Xeon), summing to 4.4 min.", "r²SCAN single point, 20 runs: from 8 s (20 atoms, 60 k-points, spin-polarised, light settings) to 68 s (20 atoms, 120 k-points, spin-polarised) on 16 vCPUs, summing to 11 min.", "r²SCAN relaxation, 10 runs (20 atoms): from 27 s (120 k-points, spin-polarised, 2 steps) to 1.7 min (120 k-points, spin-polarised, 5 steps) on 16 vCPUs, summing to 10 min.", "r²SCAN relaxation (20 atoms, 32 k-points, spin-polarised, 7 steps): 6.2 min on 16 vCPUs (Intel Xeon).", "r²SCAN relaxation, 4 runs (20 atoms): from 4.3 min (120 k-points, spin-polarised, 2 steps) to 14 min (120 k-points, spin-polarised, 6 steps) on 32 vCPUs (Intel Xeon), summing to 28 min.", "r²SCAN single point, 5 runs (20 atoms): from 2.5 min (288 k-points) to 12 min (288 k-points, spin-polarised) on 16 vCPUs (Intel Xeon), summing to 39 min.", "r²SCAN single point with band energies, 3 runs (20 atoms, spin-polarised): from 23 s (24 k-points, bands at 15 k-points) to 1.7 min (120 k-points, bands at 126 k-points) on 16 vCPUs (Intel Xeon), summing to 3.3 min.", "r²SCAN+SOC single point with band energies, 2 runs (20 atoms, 24 k-points): 35 s (bands at 15 k-points) and 53 s (with a search for the band edges over many further k-points) on 16 vCPUs (Intel Xeon).", "Together these used 34 vCPU-hours."]}}